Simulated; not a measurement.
{"formula": "MgAl2S4", "space_group": "R-3m", "property": "point defect", "of": {"defect": "Al on Mg's site"}, "method": {"name": "HSE06 supercell at one k-point, with the atoms held where r²SCAN+rVV10 left them after a search in PBEsol, and corrected for its size", "program": "VASP 6.6.1, with our DFT code for the band gap and the permittivities, and pydefect 0.10.1 for the correction"}, "notes": ["Charges from +1 to −1 were calculated, in a supercell of 49 atoms whose images lie 9.8 Å apart. There, at one mean-value k-point, away from Γ, VASP relaxed ten defect structures with PBEsol, and then, with r²SCAN+rVV10, the best at each charge that the defect held. A relaxation stops, often at its first step in the second functional, once it is predicted to gain under 4 meV more in the first or 8 meV in the second, and that gain is counted. One that runs out of steps may have up to 50 meV left. The size correction (after Kumagai and Oba) uses a static permittivity of 5.8 to 8.6 by axis.", "Only the nearest neighbours are listed, so longer bonds may be left out.", "The remaining notes are on the crystal's structure and ground state.", "The gap in r²SCAN+rVV10 is typically 20 to 30% too narrow, by our tests."], "caution": "Some of these results are doubtful; see the notes after them.", "structure": {"cell": {"a": 3.685, "c": 36.643}, "sites": [["Mg", "3a", 0, 0, 0], ["Al", "6c", 0, 0, 0.2369], ["S", "6c", 0, 0, 0.1224], ["S", "6c", 0, 0, 0.2957]], "relaxed_in": "r²SCAN+rVV10", "starting_structure": "a calculated one from the Materials Project"}, "values": {"host_band_gap_eV": 2.98, "stable_charges": null, "transition_levels": [{"charges": "+1/-1", "above_valence_band_eV": null, "below_conduction_band_eV": null}]}, "ground_state": {"method": "r²SCAN+rVV10", "program": "our DFT code", "energy_above_hull_meV_per_atom": 38, "magnetic_order": "none"}, "notes_on_the_results": {"notes": ["VASP then ran HSE06 on two of the defect's structures and on the perfect cell, with the atoms held. Those are the states that were stable in r²SCAN or might become so, and the hybrid hasn't tested any other charge. The valence-band top is the perfect cell's highest level, moved by r²SCAN's step from its k-point to the true top, and the gap of 3.0 eV is HSE06's by our DFT code.", "As the Fermi level rises through the gap, the defect's charge seems to go from +1 to −1. (+1/−1) isn't settled: at a charge of 0, the search for a trapped electron found only one that has at most a quarter of its orbital on any one atom, and whose depth this method can't give. Such a carrier can still be a small polaron that one atom shares with its neighbours. By r²SCAN or r²SCAN+rVV10, with the self-interaction taken out, most that we examined had over two thirds of their orbital on seven atoms. Whatever that state's energy, the charges +1 and −1 cross 2.52 eV above the valence-band top and 0.46 eV below the conduction-band bottom, so the donor level is at least that deep. The charge of −1 may not be stable at all, since the state at a charge of 0 may lie lower.", "Counting from the valence-band top, the study from r²SCAN+rVV10's energies, in the same gap, has (+1/−1) unsettled at 2.53 eV. Not all of that study's levels are settled.", "At a charge of +1, it has 6 S at 2.42 Å, where Mg had 6 S at 2.54 Å. At a charge of −1, it has 6 S at 2.38 to 2.48 Å, where Mg had 6 S at 2.54 Å.", "At a charge of −1 the extra electrons spread widely from each of the search's usual starting structures that settled in PBEsol, whose conduction band lies too low. So three distorted starting structures were relaxed again at a k-point where that band lies 0.21 eV higher. The lowest structure that kept those electrons localised was relaxed in r²SCAN+rVV10 at the usual k-point, and kept them there too.", "HSE06 often makes so wide a gap too narrow, by a few tenths of an eV or, in the widest, by over 2 eV, so levels may lie further from one edge or both than is given, and one just inside the true gap may be missed.", "The remaining notes are on the crystal's structure and ground state.", "The crystal lies 38 meV per atom above another structure of this formula, a measured one (COD 1536643) in space group Pnma."], "on_the_method": {"known_error": "This sort of defect wasn't checked systematically, but donors' levels deeper than 0.1 eV were 0.3 eV from measured ones on average, and anion vacancies' 0.5 eV."}}, "run_times": {"this_property": ["Our DFT code, r²SCAN single point, 2 runs (7 atoms): 4 s (100 k-points) and 5 s (256 k-points) on 4 vCPUs (AMD EPYC).", "Our DFT code, r²SCAN single point with band energies, 2 runs (7 atoms, 100 k-points): 4 s (bands at 19 k-points) and 5 s (bands at 59 k-points) on 4 vCPUs (AMD EPYC).", "Our DFT code, HSE06 single point with band energies (7 atoms, 100 k-points, bands at 2 k-points): 28 s on 16 vCPUs (AMD EPYC).", "Our DFT code, r²SCAN single point with band energies (7 atoms, 128 k-points, bands at 4 k-points): 8 s on 4 vCPUs (AMD EPYC).", "Our DFT code, r²SCAN DFPT Γ-point phonons, permittivity and Born charges with their ground state (7 atoms, 121 k-points, further k-points of its own for the field's response): 15 s on 16 vCPUs (AMD EPYC).", "pydefect, finite-size charge corrections, 19 runs: 2 to 3 s each on 4 vCPUs, summing to 43 s.", "Its runs, timed or not, include those on the perfect crystal, and the semilocal search for the defect's structures."]}}